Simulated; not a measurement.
{"formula": "Hf2Ni9Ga", "space_group": "P4/mmm", "property": "magnetocrystalline anisotropy and orbital moments", "method": {"name": "r²SCAN with spin–orbit coupling, in the projected form, by second variation, summed by tetrahedra, without the spins' canting", "program": "dft", "known_error": "On 20 ferromagnetic metals in our tests, given their measured structures and orders, it had the measured easy direction for 16 and the anisotropy constant within a factor of two for 10, but another order can reverse its sign. r²SCAN has no unique form for spins that can tilt. On 60 random magnets with small cells, in the DFT code but with smearing, older PAW data and coarser k-meshes, the spin–orbit part in its multicollinear form, which we trust less, differed from the projected form's by a median of 21%, and had the other sign for 6."}, "notes": ["With so heavy an element, second variation can be a third off a self-consistent result.", "The anisotropy is for 0 K, and includes the dipolar energy. We haven't tested the orbital moments against measurements.", "An element's sites are numbered as they come in the structure.", "The remaining notes are on the crystal's structure and ground state.", "r²SCAN can give a metal moments that are too large, or that the real one lacks, and can choose the wrong order."], "caution": "The crystal's structure or ground state is in some doubt; see the notes after the results.", "values": {"anisotropy_constant_MJ_per_m3": 0.067, "anisotropy_energy_meV_per_magnetic_atom": 0.061, "easy_axis": "c", "direction_is_clear_of_the_k_point_error": true, "orbital_moments_μB": {"spins along c": {"Ni1": 0.016, "Ni4": 0.007}, "spins along a": {"Ni1": 0.023, "Ni4": 0.005}}}, "structure": {"cell": {"a": 3.661, "c": 10.805}, "sites": [["Hf", "2g", 0, 0, 0.3265], ["Ni", "1c", 0.5, 0.5, 0], ["Ni", "2e", 0, 0.5, 0.5], ["Ni", "2h", 0.5, 0.5, 0.3275], ["Ni", "4i", 0, 0.5, 0.1552], ["Ga", "1a", 0, 0, 0]], "relaxed_in": "r²SCAN", "starting_structure": "a calculated one from the Alexandria database"}, "ground_state": {"method": "r²SCAN", "program": "dft", "energy_above_hull_meV_per_atom": 10, "magnetic_order": "ferromagnetic", "kind_of_order_is_decided_in_this_method": false}, "notes_on_the_results": {"notes": ["Spin–orbit coupling is added to the collinear state by second variation. In r²SCAN the spin moments within atomic spheres are Ni1 0.27, Ni4 0.10 μB.", "The easy axis is c. Spins at right angles to it, along a, cost 0.061 meV per magnetic atom more, so K = 0.067 MJ/m³, to within about 0.016 from the k-points and how they are summed.", "In meV per magnetic atom, the energy along a less that along c is made of +0.047 from spin–orbit coupling in second variation with smearing, +0.014 from removing the smearing and −0.001 from the dipolar fields between the atoms (without a sample's shape). Half the change in each element's spin–orbit energy is Hf −0.009, Ni +0.058, Ga −0.001. That splits what two elements cause together equally between them, and would add up to the first part if second order were exact.", "Orbital moments are means over a site's atoms, projected on orthogonalised (Löwdin) atomic orbitals, in second variation, and positive where parallel to the atom's spin.", "The dipolar part is summed over the spin density of the run without spin–orbit coupling. It leaves out each atom's field on itself, taking an atom to be all the points that lie nearest to it.", "In its projected form, r²SCAN sees the spin density only along the direction that is being tested, so a tilt of the spins away from that direction has no exchange field. Symmetry lets the spins cant when they lie along some of these directions. The projected form leaves out the energy of that canting, which can exceed the whole anisotropy, and reverse its sign.", "The finest k-mesh has 2,304 points. The directions' energies are summed on it by tetrahedra, which have no smearing but converge more slowly with the k-mesh. The density, the spin and orbital moments and the elements' shares have a Gaussian smearing of 0.1 eV. The PAW data and the cutoff, of 528 eV, are the defaults of the DFT code.", "The remaining notes are on the crystal's structure and ground state.", "The magnetic order is undecided, since the lowest states are too close to rank with confidence."]}, "run_times": {"this_property": ["r²SCAN single point (12 atoms, 288 k-points, spin-polarised): 72 s on 4 vCPUs (Intel Xeon).", "NumPy and SciPy, dipolar sum over the spin density: 13 s on 4 vCPUs (Intel Xeon).", "r²SCAN single point with force-theorem magnetic anisotropy, continued from the converged state (12 atoms, 288 k-points, 2,304-point k-mesh for the non-self-consistent bands, spin-polarised): 9.9 min on 4 vCPUs (Intel Xeon).", "Together these used 45 vCPU-minutes."]}}